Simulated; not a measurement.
{"formula": "Hf2Cr2Si2C", "space_group": "C2/m", "property": "relaxed structure and formation energy", "method": {"name": "r²SCAN", "program": "dft", "known_error": "On magnetic metals in our tests, it missed measured formation enthalpies by 0.08 eV per atom and volumes by 2% on average. Its competing phases and elements may have used any of our builds. Put on one zero, their energies agreed within 0.13 meV per atom in nine of ten, but about one magnetic run in fifty ended in another state."}, "notes": ["A learned potential took the relaxation's first steps, and DFT finished it. No distortion of lower symmetry was looked for, except any that an order of spins or orbitals brings, so the crystal may be unstable against one.", "The values with spin–orbit coupling rest on a further run, with no atom moved and the spins started along c. All the others leave it out.", "The hull is built from a list of measured and predicted phases of these elements, in the same method. Most of those were relaxed by a learned potential and then loosely by DFT, which in a few left the potential's cell as it was.", "In our tests the cohesive energies of 22 transition metals missed by 0.4 eV per atom on average, and a compound carries its elements' errors in proportion.", "The states at the Fermi level are averaged over about 0.1 eV.", "Our list of phases has no other structure of this formula, so none was compared.", "r²SCAN puts the magnetic metals Cr, Fe and Co too low in energy beside many of their compounds, so one that has been made can seem unstable, most of all where that element is among its competing phases. In our tests, the formation energies of CoSb, Co₂P, Zr₂Co, HfCo₂, FeGe, FeSi and Cr₃Si lay about 0.1 to 0.2 eV per atom above measured ones, but those of Pt's alloys with Cr or Fe (CrPt₃, FePt, FePt₃ and Fe₃Pt) lay about as far below.", "r²SCAN can give a metal moments that are too large, or that the real one lacks, and can choose the wrong order."], "structure": {"cell": {"a": 10.219, "b": 3.577, "c": 6.506, "beta": 124.43}, "sites": [["Hf", "4i", 0.4315, 0, 0.7098], ["Cr", "4i", 0.2091, 0, 0.0881], ["Si", "4i", 0.1382, 0, 0.6622], ["C", "2a", 0, 0, 0]], "relaxed_in": "r²SCAN", "before_relaxation": {"source": "a calculated one from the Alexandria database", "space_group": "C2/m", "cell": {"a": 10.321, "b": 3.51, "c": 6.563, "beta": 124.29}, "sites": [["Hf", "4i", 0.4323, 0, 0.7102], ["Cr", "4i", 0.2063, 0, 0.0841], ["Si", "4i", 0.1378, 0, 0.6619], ["C", "2a", 0, 0, 0]]}}, "values": {"formation_energy_eV_per_atom": -0.52, "energy_above_hull_meV_per_atom": 125, "cohesive_energy_eV_per_atom": 5.76, "band_gap_eV": 0.0, "states_at_fermi_level_per_eV_per_atom": 0.59, "unenhanced_sommerfeld_coefficient_mJ_per_K2_per_mol_of_atoms": 1.4, "density_g_per_cm3": 8.96, "volume_Å3_per_atom": 14.01, "magnetic_order": "antiferromagnetic", "kind_of_order_is_decided_in_this_method": true, "net_moment_μB_per_formula_unit": 0.0, "formation_energy_with_spin_orbit_eV_per_atom": -0.519, "band_gap_with_spin_orbit_eV": 0.0, "states_at_fermi_level_with_spin_orbit_per_eV_per_atom": 0.59, "dimensions_of_bonding": 3, "is_polar": false, "nearest_neighbours_Å": {"Cr–C": 1.87, "Cr–Si": 2.33, "Hf–C": 2.4}, "neighbours": {"Hf": "2 C at 2.40 Å (96° apart), 5 Si (2 at 2.76, 1 at 2.83 and 2 at 2.91 Å), 6 Cr at 3.02 to 3.34 Å and 6 Hf at 3.20 to 3.71 Å", "Cr": "1 C at 1.87 Å, 3 Si (2 at 2.33 and 1 at 2.44 Å), 2 Cr at 2.51 Å and 6 Hf at 3.02 to 3.34 Å", "Si": "3 Cr (2 at 2.33 and 1 at 2.44 Å), 1 Si at 2.39 Å and 5 Hf (2 at 2.76, 1 at 2.83 and 2 at 2.91 Å)", "C": "2 Cr at 1.87 Å (180° apart) and 4 Hf at 2.40 Å [CCr₂Hf₄ octahedron, angles 84 to 96°]"}, "lowest_mixture_of_other_formulas": [{"formula": "Hf2Cr4Si5", "space_group": "Ibam", "share_of_atoms": 0.349, "formation_energy_eV_per_atom": -0.472, "structure_is_from": "the Materials Project"}, {"formula": "HfC", "space_group": "Fm-3m", "share_of_atoms": 0.286, "formation_energy_eV_per_atom": -1.086, "structure_is_from": "the Materials Project"}, {"formula": "HfCrSi", "space_group": "Pnma", "share_of_atoms": 0.238, "formation_energy_eV_per_atom": -0.598, "structure_is_from": "the Materials Project"}, {"formula": "Cr5Si3", "space_group": "P6_3/mcm", "share_of_atoms": 0.127, "formation_energy_eV_per_atom": -0.216, "structure_is_by_analogy": true}], "energy_above_that_mixture_meV_per_atom": 125}, "notes_on_the_results": {"notes": ["The formation energy is relative to hcp Hf, antiferromagnetic bcc Cr, diamond Si and graphite.", "The Cr₅Si₃ in the mixture lies 29 meV per atom below a measured form, which is in space group I4/mcm (COD 1527284)."]}, "run_times": {"relaxation_and_ground_state": ["The learned potential PET-OMat, first guess at the structure, which DFT may not use (7 atoms): 6 s on 4 vCPUs (AMD EPYC).", "r²SCAN single point, 9 runs (7 atoms): from 13 s (108 k-points, spin-polarised) to 39 s (360 k-points, spin-polarised, light settings) on 4 vCPUs (Intel Xeon), summing to 4.0 min.", "r²SCAN single point, 14 runs (spin-polarised): from 13 s (14 atoms, 144 k-points, light settings) to 45 s (14 atoms, 180 k-points, light settings) on 16 vCPUs (Intel Xeon), summing to 6.3 min.", "r²SCAN relaxation, 11 runs: from 12 s (7 atoms, 432 k-points, 4 steps) to 71 s (14 atoms, 180 k-points, spin-polarised, 8 steps) on 16 vCPUs (Intel Xeon), summing to 7.1 min.", "r²SCAN single point, 3 runs (14 atoms, 180 k-points, spin-polarised, light settings): 96 s to 2.3 min each on 16 vCPUs (Intel Xeon), summing to 5.9 min.", "r²SCAN single point with band energies (7 atoms, 980 k-points, bands at 596 k-points, spin-polarised): 79 s on 16 vCPUs (Intel Xeon).", "r²SCAN single point with density of states (7 atoms, 225 k-points, 1,800-point k-mesh for the density of states, spin-polarised): 38 s on 16 vCPUs (Intel Xeon).", "r²SCAN+SOC single point with density of states (7 atoms, 225 k-points, 1,800-point k-mesh for the density of states): 3.3 min on 16 vCPUs (Intel Xeon).", "Together these used 6.8 vCPU-hours."]}}